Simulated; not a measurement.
{"formula": "Ta2FeB2", "space_group": "Cmmm", "property": "Bader charges", "method": {"name": "r²SCAN, with Bader's analysis of the density", "program": "our DFT code", "known_error": "In our tests on over 100 crystals, our DFT code's and VASP's mean charges of an element differed by 0.01 e in the median, and by about 0.3 e at most, in perchlorates, where our DFT code's match a calculation with all the electrons."}, "notes": ["A Bader charge is not an oxidation state: in a salt it's usually smaller, and in an alloy it also counts how the atoms share the space.", "Our own script averages the atoms' charges, and gives any maximum of the density on a bond between two like atoms of a non-metal or metalloid to those atoms.", "Electrons between the atoms, as in an electride, count as an atom's unless the density has a maximum there.", "The values leave out spin–orbit coupling.", "The remaining notes are on the crystal's structure and ground state.", "r²SCAN puts the magnetic metals Cr, Fe and Co too low in energy beside many of their compounds, so one that has been made can seem unstable, most of all where that element is among its competing phases.", "r²SCAN can give a metal moments that are too large, or that the real one lacks, and can choose the wrong order."], "caution": "The crystal's structure or ground state is in some doubt; see the notes after the results.", "structure": {"cell": {"a": 3.072, "b": 11.373, "c": 3.242}, "sites": [["Ta", "4i", 0, 0.135, 0], ["Fe", "2c", 0.5, 0, 0.5], ["B", "4j", 0, 0.2921, 0.5]], "relaxed_in": "r²SCAN", "starting_structure": "a calculated one from the Open Quantum Materials Database"}, "values": {"mean_charges_e": {"Ta": 1.26, "Fe": -0.39, "B": -1.07}, "mean_basin_volumes_Å3": {"Ta": 12.8, "Fe": 13.0, "B": 9.0}}, "ground_state": {"method": "r²SCAN", "program": "our DFT code", "energy_above_hull_meV_per_atom": 43, "magnetic_order": "antiferromagnetic", "kind_of_order_is_decided_in_this_method": false}, "notes_on_the_results": {"notes": ["The remaining notes are on the crystal's structure and ground state.", "The crystal lies 43 meV per atom above another structure of this formula, in space group P4/mbm.", "The magnetic order is undecided, since the lowest states are too close to rank with confidence."]}, "run_times": {"this_property": ["Our DFT code, r²SCAN single point with Bader charges (10 atoms, 864 k-points, spin-polarised): 60 s on 16 vCPUs (Intel Xeon)."]}}